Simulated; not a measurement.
{"formula": "Ni17S18", "space_group": "R-3m", "property": "orbital make-up of the electronic states", "method": {"name": "r²SCAN, with Löwdin's projections of the states", "program": "our DFT code", "known_error": "In our tests on 61 crystals, our DFT code and VASP agreed within 0.05 eV on a centre and 1 point on a share nine times in ten, but another choice of orbitals often changes a share by 10 to 60% of itself, and typically moves a centre by 0.1 eV, or by 0.3 for an early metal's d and 0.7 for a metal's p."}, "notes": ["Our DFT code projects the states on free atoms' orbitals, made orthogonal by Löwdin's method, and our own script averages over energy, so counts and shares are approximate.", "A shell's centre is the mean energy of the middle 80% of its filled states, over all its element's atoms, and its marks are the means around their 10% and 90% points. Its count includes its share of the bonds, so a formally empty shell has one too.", "Energies are from the Fermi level, and states are counted down to −12 eV, or −17 for S 3p. A shell may have gaps between its marks, so its centre is a mean and needn't be a level. Weight in a distant band can pull a mark far out, and the centre too.", "Densities of states are of both spins, and are converged to about 5%, except beside narrow peaks and in dips. Those at the Fermi level are averaged over about 0.1 eV, so beside a steep edge they take in its tail.", "The rest of the states lies in shells that aren't named, such as most elements' outer s, or in no orbital, as between the atoms. Most metals' empty p shells aren't projected on, so their neighbours' counts and shares take in part of that weight.", "The remaining notes are on the crystal's structure and ground state.", "Without a U, r²SCAN can turn an insulating sulfide or selenide with moments into a metal, as r²SCAN did GaV₄S₈ in our tests, though most such metals had no gap in HSE06 either.", "r²SCAN can give a metal moments that are too large, or that the real one lacks, and can choose the wrong order."], "structure": {"cell": {"a": 10.344, "c": 16.072}, "sites": [["Ni", "3a", 0, 0, 0], ["Ni", "6c", 0, 0, 0.172], ["Ni", "6c", 0, 0, 0.3455], ["Ni", "18f", 0.3293, 0, 0], ["Ni", "18g", 0.3275, 0, 0.5], ["S", "18h", 0.1095, 0.8905, 0.914], ["S", "18h", 0.1116, 0.8884, 0.2524], ["S", "18h", 0.1133, 0.8867, 0.5857]], "relaxed_in": "r²SCAN", "starting_structure": "a calculated one from the Materials Project"}, "values": {"filled_shells": {"Ni 3d": {"electrons_per_atom": 8.5, "centre_eV": -2.48, "lower_mark_eV": -4.7, "upper_mark_eV": -1.0}, "S 3p": {"electrons_per_atom": 4.8, "centre_eV": -4.03, "lower_mark_eV": -6.5, "upper_mark_eV": -0.8}}, "states_at_the_fermi_level_per_eV_per_atom": 0.35, "mean_states_per_eV_per_atom_in_ranges_from_the_fermi_level": {"−1.5 to 0 eV": 0.89, "−0.3 to 0 eV": 0.42, "0 to 0.3 eV": 0.18, "0 to 1.5 eV": 0.38}, "shares_at_the_fermi_level_percent": {"S 3p": 63, "Ni 3d": 34, "the rest": 4}, "states_at_the_fermi_level_per_eV_per_atom_of_its_element": {"Ni 3d": 0.24, "S 3p": 0.42}}, "ground_state": {"method": "r²SCAN", "program": "our DFT code", "energy_above_hull_meV_per_atom": 22, "magnetic_order": "ferrimagnetic"}, "notes_on_the_results": {"notes": ["Within 1.5 eV of the Fermi level the density of states, per eV and atom and averaged over about 0.1 eV, is highest (1.80) at the lower end of that range. Unaveraged, it is under 0.002, as in a gap or a very light band, from about +0.32 to +0.72 eV.", "The remaining notes are on the crystal's structure and ground state.", "The ground state's Fermi level lies about 0.3 eV below a gap of about 0.4 eV, with 2 holes between them for every 35 atoms."]}, "run_times": {"this_property": ["Our DFT code, r²SCAN single point with density of states (35 atoms, 5×5×5 k-mesh, 9×9×9 k-mesh for the density of states, spin-polarised): 4.0 min on 16 vCPUs (AMD EPYC)."]}}